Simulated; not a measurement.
{"formula": "La2Pd3Ga4Sn", "space_group": "P-4m2", "property": "optical response and colour of a metal", "method": {"name": "r²SCAN", "program": "dft", "known_error": "In our tests on 21 metals, its reflectance near 633 nm missed the measured one by 4 percentage points in the median, but by 19 to 28 in copper, TiN and AuAl₂, and in an earlier test by 38 in VN."}, "notes": ["The spectrum is that of independent particles, without local fields or spin–orbit coupling. The free electrons' damping isn't calculated, but taken as 0.1 eV. The transitions between bands are smeared by 0.1 eV, and their lifetimes, which would smooth peaks and dips, are left out.", "A reflectance is a flat surface's at normal incidence, and the colour is that of its mirror reflection in daylight. They and ε are means over polarisations. The film is free-standing and has that mean ε, and the sunlight is AM1.5G. The sphere is far smaller than the wavelength, and a value for a range is a mean over photon energy. The dip is the lowest clear local minimum from 390 to 750 nm, and its place is only rough.", "r²SCAN misplaces the f levels of La, so the transitions from or to them are unreliable.", "The lowest plasmon is taken as the first energy at which ε₁ rises through zero with an ε₂ under 2, or under 5 if that zero is sharp. The strongest peak of energy loss can lie far higher. Over 8 eV ε₁ often grazes zero, so the plasmon can be many eV wide, and another zero could have counted. Its energy hasn't been tested against measurement."], "structure": {"cell": {"a": 4.354, "c": 10.78}, "sites": [["La", "2g", 0, 0.5, 0.2634], ["Pd", "1a", 0, 0, 0], ["Pd", "2g", 0, 0.5, 0.6218], ["Ga", "1c", 0.5, 0.5, 0.5], ["Ga", "1d", 0, 0, 0.5], ["Ga", "2g", 0, 0.5, 0.8504], ["Sn", "1b", 0.5, 0.5, 0]], "relaxed_in": "r²SCAN", "starting_structure": "a calculated one from the Alexandria database"}, "values": {"unscreened_plasma_energy_of_free_electrons_eV": 4.12, "least_unscreened_plasma_energy_over_polarisations_eV": 2.56, "polarisation_of_plasmon_and_onset": "across c", "lowest_plasmon_eV": 12.81, "interband_onset_eV": null, "reflectance_percent": {"450 nm": 51, "550 nm": 54, "633 nm": 56, "650 nm": 57}, "permittivity_at_633_nm": {"ε1": -3.1, "ε2": 19}, "dip_in_reflectance": {"wavelength_nm": 740, "reflectance_percent": 52}, "interband_ε2": {"0.5 eV": 62, "0.75 eV": 46, "1 eV": 29, "1.25 eV": 23, "1.5 eV": 18, "2 eV": 19, "3 eV": 10, "5 eV": 7.7}, "plasmonic_quality_−ε1/ε2_at_633_nm": 0.16, "colour_CIELAB": {"L*": 79, "a*": 0, "b*": 3, "C*": 3}, "sunlight_absorbed_by_an_opaque_piece_percent": 41, "daylight_through_a_10_nm_film_percent": 26, "width_of_hyperbolic_range_eV": 0.0, "absorption_of_a_small_sphere_in_water_um2_per_um3": {"400 to 700 nm": 19, "700 to 1350 nm": 6.3}, "mean_interband_ε2_from_800_to_2500_nm": 34}, "ground_state": {"method": "r²SCAN", "program": "dft", "energy_above_hull_meV_per_atom": 37, "magnetic_order": "none"}, "notes_on_the_results": {"notes": ["The free electrons' plasma energy is 4.12 eV (4.7 across c and 2.6 along c). The plasmon is given for light polarised across c, where the crystal conducts best. That polarisation's ε₁ first rises through zero at 1.64 eV, but with an ε₂ of 17 that is too damped to count as a plasmon. The lowest zero that is sharp, or has little loss, is the plasmon at 12.81 eV.", "For light polarised across c, the ε₂ of the transitions between bands is already over 1 at 0.3 eV, the lowest energy that is looked at, so no onset is given. A clear window, in which it stays under 1 just above the plasmon, is looked for only where the plasmon lies under 5 eV.", "At 633 nm, depending on the polarisation, it reflects 58% across c and 53% along c, a contrast of 4 points by the unrounded values.", "The absorption of a small sphere of it in water has no strong, clear peak between 0.5 and 5 eV, but rises to 64 μm² per μm³ by 5 eV. The sphere's plasmon needs ε₁ near −3.5 and a small ε₂.", "From 2.85 eV to 3.37 eV, ε₁ is negative for one polarisation and positive for another, and that is the widest of several such stretches. But to count as hyperbolic it has to be larger in size than ε₂ in both, and no such range is 0.05 eV wide. Within that stretch it comes nearest at 3.00 eV, where ε is −2.5 + 9.7i across c and 0.83 + 12i along c."]}, "run_times": {"this_property": ["r²SCAN single point with independent-particle optics (10 atoms, 294 k-points, 147-point k-mesh for the optics, 172 bands, k·p interpolation between the k-points): 1.9 min on 4 vCPUs (AMD EPYC)."]}}